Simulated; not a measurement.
{"formula": "RbBa2Mn2F11", "space_group": "I4/mmm", "property": "orbital make-up of the electronic states", "method": {"name": "r²SCAN+U (U = 1.7 eV on Mn), with Löwdin's projections of the states", "program": "our DFT code", "known_error": "In our tests on eleven compounds of Cr to Ni, VASP's U, which acts on other orbitals than our DFT code's, gave the d states 1 to 9 points more of the valence edge, in one made the lowest empty state another band's, and moved the d states' centre up by up to 0.4 eV and the anion's p down by up to 0.6 in the five where those were compared, while another choice of orbitals often changes a share by 10 to 60% of itself."}, "notes": ["Our DFT code projects the states on free atoms' orbitals, made orthogonal by Löwdin's method, and our own script averages over energy, so counts and shares are approximate.", "A shell's centre is the mean energy of the middle 80% of its filled states, over all its element's atoms, and its marks are the means around their 10% and 90% points. Its count includes its share of the bonds, so a formally empty shell has one too.", "What a shell has below the lowest energy that is counted, as in the 2s bands of N, O and F, is left out, so its count can be short.", "Energies are from the valence-band top, and states are counted down to −12 eV, or −17 for Rb 4p and Ba 5p. A shell may have gaps between its marks, so its centre is a mean and needn't be a level. Weight in a distant band can pull a mark far out, and the centre too.", "The U lowers the filled states of the shell that it acts on and raises the empty ones, so these figures depend on its size.", "The shares of the highest filled and the lowest empty state are means over any states that are degenerate with them. Those within 0.3 eV can differ, since a flatter band nearby can outweigh that state.", "The rest of the states lies in shells that aren't named, such as most elements' outer s, or in no orbital, as between the atoms. Most metals' empty p shells aren't projected on, so their neighbours' counts and shares take in part of that weight.", "The empty d shell of Ba is projected on for the shares, and not for the counts.", "The d shell of Ba is wide enough to take in part of the neighbours' states, so its weight in the filled states can be too high.", "These states are calculated without spin–orbit coupling, which would split Ba 5p and Rb 4p.", "The remaining notes are on the crystal's structure and ground state.", "In our tests on five chlorides and bromides, the gap in r²SCAN with a U was up to 1.5 eV too narrow. We have tested no fluoride, whose gap may be several eV too narrow.", "r²SCAN+U can choose the wrong magnetic order, or give one to a crystal that really has none."], "caution": "The crystal's structure or ground state is in some doubt; see the notes after the results.", "values": {"filled_shells": {"Rb 4p": {"electrons_per_atom": 6.0, "centre_eV": -9.09, "lower_mark_eV": -9.1, "upper_mark_eV": -9.0}, "Ba 5p": {"electrons_per_atom": 6.0, "centre_eV": -10.91, "lower_mark_eV": -11.1, "upper_mark_eV": -9.9}, "Mn 3d": {"electrons_per_atom": 4.8, "centre_eV": -3.74, "lower_mark_eV": -5.8, "upper_mark_eV": -0.8}, "F 2p": {"electrons_per_atom": 5.7, "centre_eV": -3.75, "lower_mark_eV": -5.4, "upper_mark_eV": -2.6}}, "shares_within_0.3_eV_of_the_valence_band_top_percent": {"Mn 3d": 55, "F 2p": 41, "the rest": 3}, "shares_within_0.3_eV_of_the_conduction_band_bottom_percent": {"Mn 3d": 64, "F 2p": 32, "Ba 5d": 1, "the rest": 3}, "shares_of_the_highest_filled_state_percent": {"Mn 3d": 53, "F 2p": 44, "the rest": 3}, "shares_of_the_lowest_empty_state_percent": {"Mn 3d": 65, "F 2p": 30, "Ba 5d": 1, "the rest": 4}}, "structure": {"cell": {"a": 5.722, "c": 16.478}, "sites": [["Rb", "2a", 0, 0, 0], ["Ba", "4d", 0, 0.5, 0.25], ["Mn", "4e", 0, 0, 0.3795], ["F", "2b", 0, 0, 0.5], ["F", "4e", 0, 0, 0.2495], ["F", "16m", 0.2298, 0.2298, 0.3683]], "relaxed_in": "r²SCAN+U (U = 1.7 eV on Mn)", "starting_structure": "a calculated one, made by putting other elements into a structure from the Materials Project or the Crystallography Open Database and relaxing it with the learned potential PET-OMat"}, "ground_state": {"method": "r²SCAN+U", "program": "our DFT code", "energy_above_hull_meV_per_atom": 17, "magnetic_order": "antiferromagnetic"}, "notes_on_the_results": {"notes": ["The highest energy at which Rb 4p holds most of the states is −9.01 eV, and the next band begins 2.90 eV above that. The highest energy at which Ba 5p holds most of the states is −10.66 eV, and the next band begins 1.50 eV above that.", "The remaining notes are on the crystal's structure and ground state.", "The electrons with a U may settle in several states, and this is the lowest that a search found in this cell."]}, "run_times": {"this_property": ["Our DFT code, r²SCAN+U single point with density of states, 2 runs (32 atoms, 75 k-points, 400-point k-mesh for the density of states, spin-polarised): 2.7 to 2.8 min each on 16 vCPUs (Intel Xeon).", "Of these, the runs added for the analysis of the shells (methods run: r²SCAN+U) used 43 vCPU-minutes.", "Of these, the runs added for the analysis of the band edges (methods run: r²SCAN+U) used 45 vCPU-minutes.", "A calculation may also rest on runs that weren't added for it."]}}